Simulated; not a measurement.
{"property": "adsorption energy", "adsorbate": "H2O", "adsorbate_name": "water", "adsorbate_formula": "H2O", "surface": "bare Ir(111)", "series": ["Adsorption of the hydrides of C, N, O and F on bare Ir(111), changing the element", "Adsorption of the hydrides of group 16 on bare Ir(111), changing the element", "Adsorption of water and the alcohols, ROH, on bare Ir(111), changing the group R", "Adsorption of OHx on bare Ir(111), changing the number of H", "Adsorption of oxidants on bare Ir(111), changing the oxidant", "Adsorption of H2O on the close-packed faces of bare metals, changing the metal"], "definition": "The energy of the slab with one adsorbate, less those of the relaxed clean slab and the free adsorbate, so that a negative one means binding. It has no zero-point, thermal or spin–orbit term.", "method": "Plane-wave PAW DFT, with a dipole correction and Gaussian smearing of 0.2 eV, extrapolated to none. r²SCAN+rVV10 relaxed the slabs at a cutoff of 570 eV with a shifted 2×2 mesh, and their energies are single points with a shifted 3×3 mesh. rev-vdW-DF2, vdW-DF2 and RPBE each relaxed the lowest structure and its references again, with no search of its own (so a looser form may be lower in it) and with the slab scaled to its own lattice, at 510 eV (570 for vdW-DF2). The free adsorbate is in a box, at Γ with 0.01 eV of smearing. The DFT code's cutoffs are the middle of a smooth edge, and its single points have its search for lower electronic states. The slab's runs have no spin.", "slab": "The slab was cut from the bulk crystal, with 4 atomic layers. The lowest 2 are held at the bulk's places. Its cell has 64 Ir, and one adsorbate on one side, which is 0.98 per nm².", "search": "The learned potential PET-MAD with D3 and another learned potential proposed poses from 208 starts and 24 further moves. DFT took a few steps in 9 trials, and went on to relax 4. The search was for the whole molecule, and didn't look for its reactions, whose products may lie much lower. Starts were put in contact, so a barrier may lie between the gas and a structure here.", "known_errors": "Against 16 measured energies of NH₃ and small organic molecules on Cu, Ag, Au and Pt, r²SCAN+rVV10 failed our check. It missed them by 0.22 eV on average (31% of their mean), always binding too strongly, and changes between like cases by 0.22 eV (42%). The other methods' errors in the energies were 11% in rev-vdW-DF2, 34% in vdW-DF2 and 55% in RPBE (4 cases). Against the RPA on its own structures, on Cu, Ru, Mo and TiN, r²SCAN+rVV10 bound molecules more strongly by 0.42 eV on average (44%, in 38 cases), and atoms and radicals by 0.45 eV (12%, in 17). rev-vdW-DF2 did so by 21% and 13%. In 70 random cases, two searches that were at least as thorough as this one differed by over 0.05 eV in five (by up to 1.2 eV, or about 50%), and in a sixth only one of them found a minimum with the molecule whole. So a lower structure is missed in a few per cent or more. In 25 cases, 1.3 to 2 times the area moved the energy by 0.02 eV on average (1%), and 0.19 at most. On ten metallic faces two more held layers moved CO's and O's energies by 0.06 eV on average (2%), and by 0.13 at most. ", "adsorption_energy_eV": {"r²SCAN+rVV10": -0.65, "rev-vdW-DF2": -0.5, "vdW-DF2": -0.33, "RPBE": -0.1}, "agreement": "The 4 functionals agree on the sign. They span 0.55 eV, or 85% of r²SCAN+rVV10's value.", "in_r²SCAN+rVV10": {"geometry": {"about": "A bond here is a distance within 0.4 Å of the sum of two covalent radii, or 0.3 Å with H.", "binding": "Its O is bonded to 1 Ir of the surface.", "bonds_to_the_surface": {"adsorbate O (which had bonds to 2 H) to surface Ir": {"ang": [2.26], "bond_index_ICOBI": [0.22]}}, "height_of_its_lowest_O_over_the_outermost_Ir_ang": 2.3, "its_most_changed_bonds_free_and_adsorbed_ang": {"O–H": [[0.96, 0.97], [0.96, 0.97]]}, "angles_free_and_adsorbed_deg": {"at its bonded O": [[104.4], [105.7]]}, "largest_move_in_the_slab_but_for_H_ang": {"Ir": 0.04}, "shortest_distance_to_its_periodic_images_ang": 9.3}, "parts_of_the_energy_eV": {"straining_the_slab": 0.03, "straining_the_adsorbate": 0.01, "joining_the_two_in_those_shapes": -0.69}, "rVV10's_term_within_the_whole_eV": -0.17, "bader_charges_e": {"net_on_the_adsorbate's_atoms": 0.09, "at_its_closest_bonds_before_and_after": {"adsorbate O (which had bonds to 2 H)": [-1.14, -1.12], "surface Ir": [-0.07, 0.1]}}, "dipole_of_the_free_adsorbate_debye": 1.84, "work_function_clean_and_covered_eV": [5.63, 5.02], "d_band_centre_of_the_clean_site_from_the_fermi_level_eV": {"Ir": -2.32}, "vibrations": {"about": "Harmonic and unscaled. The slab is fixed. Modes against the surface are rough, and those under 100 cm⁻¹ aren't listed.", "free_per_cm": [3914, 3808, 1639], "adsorbed_per_cm": [3745, 3647, 1589, 624, 591, 257, 116, 113], "change_of_zero_point_energy_on_adsorption_eV": 0.08}, "structure": {"about": "In Å, from the slab's nearest atom, with z along the outward normal.", "cell_ang": [[10.844, 0.0, 0.0], [-5.422, 9.391, 0.0], [0.0, 0.0, 24.0]], "adsorbate": ["O 0.00 0.05 2.26", "H 0.80 0.55 2.46", "H -0.74 0.64 2.46"], "nearest_atoms_of_the_slab": ["Ir 0.00 0.00 0.00", "Ir -1.36 2.37 -0.04", "Ir 1.36 2.37 -0.05", "Ir 2.73 0.01 -0.04", "Ir -2.73 0.00 -0.04", "Ir -1.37 -2.35 -0.05", "Ir 1.36 -2.36 -0.05", "Ir 4.06 2.36 -0.04", "Ir -4.07 2.36 -0.04", "Ir 1.35 0.79 -2.20"]}}, "as_the_other_functionals_relaxed_it": {"rev-vdW-DF2": {"lattice_longer_by_percent": 0.6, "bond_from_its_O_to_Ir_ang": 2.29}, "vdW-DF2": {"lattice_longer_by_percent": 4.0, "bond_from_its_O_to_Ir_ang": 2.46}, "RPBE": {"lattice_longer_by_percent": 1.4, "bond_from_its_O_to_Ir_ang": 2.45}}, "orbital_levels_from_the_vacuum_eV": {"about": "An empty level within 1.2 eV of the vacuum is left out.", "r²SCAN+rVV10": {"free_adsorbate": {"highest_filled": -7.59}}}, "runs_below": "They are those on the slab with its adsorbate, and any that ran out of memory. The references' had like inputs, and are left out with their warnings. The first steps were stopped after six on purpose, which the DFT code can call a failure.", "run_times": ["relaxations with a learned potential, and not DFT (67 atoms): 22 s on one shared H100.", "search for poses with the learned potential PET-MAD-S 1.6.0 and D3 (67 atoms): 577 s on 16 vCPUs (AMD EPYC).", "r²SCAN+rVV10 first steps from several poses in the DFT code, 3 runs (67 atoms): 227 to 1,573 s each on 8 vCPUs (AMD EPYC, Intel Xeon).", "r²SCAN+rVV10 relaxation, 3 runs (67 atoms): 345 to 405 s each on 8 vCPUs (AMD EPYC).", "r²SCAN+rVV10 forces at displaced structures, for vibrations, in the DFT code (67 atoms): 1,156 s on 8 vCPUs (AMD EPYC).", "r²SCAN+rVV10 single point (67 atoms): 655 s on 8 vCPUs (AMD EPYC).", "rev-vdW-DF2 relaxation (67 atoms): 153 s on 8 vCPUs (Intel Xeon).", "rev-vdW-DF2 single point (67 atoms): 103 s on 8 vCPUs (Intel Xeon).", "vdW-DF2 relaxation (67 atoms): 203 s on 8 vCPUs (AMD EPYC).", "vdW-DF2 single point (67 atoms): 119 s on 8 vCPUs (AMD EPYC).", "RPBE relaxation (67 atoms): 138 s on 8 vCPUs (AMD EPYC).", "RPBE single point (67 atoms): 91 s on 8 vCPUs (AMD EPYC)."]}